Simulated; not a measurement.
{"formula": "C7H10ClN3O3S", "space_group": "P-1", "property": "band gap", "method": {"name": "HSE06, without phonons or spin–orbit coupling, but for the values that name the coupling", "program": "dft", "known_error": "In our tests on crystals of molecules or rare-gas atoms, HSE06's gap was 2 to 4.6 eV narrower than our G₀W₀'s and 3.8 narrower than one measured band gap, though 0.3 above one edge of absorption."}, "notes": ["HSE06's band edges were sought on its k-mesh, at points where the ground state's bands lie at or near their edges, and where its own levels pointed to a narrower gap. So a place that symmetry doesn't fix is usually taken from those bands, and is only rough.", "Coordinates of k are in the reciprocal axes of the conventional cell."], "structure": {"cell": {"a": 7.046, "b": 7.288, "c": 11.307, "alpha": 79.75, "beta": 83.71, "gamma": 64.8}, "sites": [["C", "2i", 0.0327, 0.2668, 0.3869], ["C", "2i", 0.2172, 0.0853, 0.0517], ["C", "2i", 0.2339, 0.1433, 0.9285], ["C", "2i", 0.2518, 0.884, 0.0965], ["C", "2i", 0.2918, -0.0001, 0.8494], ["C", "2i", 0.3054, 0.7409, 0.0186], ["C", "2i", 0.3278, 0.7981, 0.896], ["H", "2i", 0.0395, 0.9844, 0.3834], ["H", "2i", 0.0747, 0.5288, 0.3742], ["H", "2i", 0.1747, 0.1991, 0.1113], ["H", "2i", 0.2498, 0.4855, 0.6142], ["H", "2i", 0.2607, 0.7211, 0.6071], ["H", "2i", 0.2352, 0.8403, 0.1924], ["H", "2i", 0.2847, -0.0093, 0.3763], ["H", "2i", 0.3059, 0.3004, 0.372], ["H", "2i", 0.3281, 0.5847, 0.0528], ["H", "2i", 0.3707, 0.6874, 0.8344], ["O", "2i", 0.0854, 0.1845, 0.6558], ["O", "2i", 0.402, 0.8715, 0.643], ["O", "2i", 0.4293, 0.1864, 0.6615], ["N", "2i", 0.1259, 0.066, 0.3832], ["N", "2i", 0.1472, 0.374, 0.3787], ["N", "2i", 0.176, 0.641, 0.599], ["S", "2i", 0.304, 0.0671, 0.6903], ["Cl", "2i", 0.1751, 0.3989, 0.8767]], "relaxed_in": "r²SCAN+rVV10", "starting_structure": "a measured one from the Crystallography Open Database"}, "values": {"band_gap_eV": 4.75, "gap_type": "indirect", "valence_top_at": "zone-boundary point k = (0.5, 0, 0)", "conduction_bottom_at": "Γ", "least_direct_gap_eV": 4.89, "least_direct_gap_at": "near k = (0.39, 0.1, 0.25)", "band_gap_with_spin_orbit_eV": 4.75}, "ground_state": {"method": "r²SCAN+rVV10", "program": "dft", "energy_above_hull_meV_per_atom": 191, "band_gap_eV": 3.96, "magnetic_order": "none"}, "notes_on_the_results": {"notes": ["Spin–orbit coupling doesn't change the gap in r²SCAN on this structure, and so is taken not to change HSE06's."]}, "run_times": {"this_property": ["HSE06 single point with band energies (50 atoms, 12 k-points, bands at 7 k-points): 67 s on 16 vCPUs (Intel Xeon).", "r²SCAN single point, 2 runs (50 atoms): 11 s (18 k-points) and 19 s (80 k-points) on 16 vCPUs (Intel Xeon).", "r²SCAN single point with band energies, 3 runs (50 atoms, 18 k-points): from 8 s (bands at 15 k-points) to 24 s (bands at 90 k-points) on 16 vCPUs, summing to 41 s.", "r²SCAN+SOC single point with band energies (50 atoms, 18 k-points, with a search for the band edges over many further k-points): 31 s on 16 vCPUs (Intel Xeon).", "Together these used 45 vCPU-minutes.", "Of these, the runs added for a study of the band edges with spin–orbit coupling (methods run: r²SCAN, r²SCAN+SOC) used 27 vCPU-minutes.", "A calculation may also rest on runs that weren't added for it."]}}